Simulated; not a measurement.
{"formula": "Ni3Pd7", "space_group": "C2/m", "property": "surface energy and work function", "of": {"face": "(5 1 0)", "termination": "Ni3Pd7, with Ni3Pd7 at 2.20 Å beneath it as cut"}, "method": {"name": "r²SCAN on a slab", "program": "dft", "known_error": "In our r²SCAN tests on four faces of Fe and Ni, work functions were 0.25 to 1.0 eV too low, and Fe's mean surface energy matched measurement; other magnets' are untested."}, "notes": ["The slab was started in the crystal's magnetic order, and no other was tried at the face.", "The surface stress is rough: in our test on one face of a metal, it went from 0.8 to 1.9 N/m with the mesh and the thickness.", "The moments are sizes, for each element's outermost atoms, however deep those lie. Each is within a sphere whose radius is about 0.4 of its atom's shortest bond, so a change in that bond at the face changes the value by that alone.", "The cut breaks 25.3 Ni–Pd (2.58 to 2.80 Å), 20.5 Pd–Pd (2.69 to 2.76 Å) and 1.6 Ni–Ni (2.77 Å) bonds per nm², for the two new faces together.", "The slab is bare and stoichiometric. A learned potential (PET-OMat) chose its cut and starting positions, from which r²SCAN relaxed it. A reconstruction may have been missed, and no other thickness was tried.", "The remaining notes are on the crystal's structure and ground state.", "r²SCAN can give a metal moments that are too large, or that the real one lacks, and can choose the wrong order."], "values": {"surface_energy_J_per_m2": 1.52, "work_function_eV": 4.84, "tensile_surface_stress_averaged_over_directions_N_per_m": 2.1, "outer_atoms_move_out_from_slab_middle_A": {"Pd": {"least": -0.05, "greatest": 0.05}, "Ni": -0.09}, "moment_within_spheres_of_topmost_atoms_μB": {"Pd": 0.27, "Ni": 1.21}, "their_moment_within_spheres_in_the_crystal_μB": {"Pd": 0.31, "Ni": 1.14}}, "structure": {"cell": {"a": 13.672, "b": 3.85, "c": 5.408, "beta": 102.21}, "sites": [["Ni", "2a", 0, 0, 0], ["Ni", "4i", 0.1992, 0, 0.6069], ["Pd", "2c", 0, 0, 0.5], ["Pd", "4i", 0.2017, 0, 0.1135], ["Pd", "4i", 0.3916, 0, 0.6774], ["Pd", "4i", 0.4041, 0, 0.185]], "relaxed_in": "r²SCAN", "starting_structure": "a calculated one from the Alexandria database", "slab": {"atoms": 50, "thickness_A": 11.0, "surface_cell": {"a": 5.41, "b": 11.8, "gamma": 97.0}}}, "ground_state": {"method": "r²SCAN", "program": "dft", "energy_above_hull_meV_per_atom": 33, "magnetic_order": "ferromagnetic"}, "run_times": {"this_property": ["The learned potential PET-OMat, first guess at the structure, which DFT may not use (10 atoms): 10 s on 4 vCPUs (Intel Xeon).", "The learned potential PET-OMat, screening and relaxations of candidate slabs, 3 runs (at most 96 atoms): from 30 s (1 face) to 3.6 min (16 faces) on 16 vCPUs (AMD EPYC), summing to 4.7 min.", "r²SCAN relaxation in a fixed cell, 3 runs (spin-polarised, cell with vacuum): from 4.8 min (50 atoms, 24 k-points, 4 steps) to 9.9 min (60 atoms, 21 k-points, 11 steps) on 16 vCPUs (Intel Xeon), summing to 20 min.", "r²SCAN single point, 6 runs (spin-polarised): from 3.4 min (10 atoms, 1,360 k-points) to 18 min (50 atoms, 50 k-points, cell with vacuum) on 16 vCPUs (Intel Xeon), summing to 45 min.", "Together these used 19 vCPU-hours.", "These runs were for 3 cuts of its faces together."]}}